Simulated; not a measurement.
{"formula": "GaNbS2", "space_group": "P-6m2", "property": "band gap", "method": {"name": "HSE06, without phonons or spin–orbit coupling", "program": "dft", "known_error": "In our tests HSE06 closed several narrow gaps, of up to 0.3 eV, and an optical one of 0.75 eV. A zero can also be false where the real crystal has a lower symmetry."}, "notes": ["The calculation keeps the crystal's symmetry, so it could miss a gap that needs orbitals or charges to order, or atoms to pair."], "values": {"band_gap_eV": 0.0}, "structure": {"cell": {"a": 3.291, "c": 8.383}, "sites": [["Ga", "1a", 0, 0, 0], ["Nb", "1d", "1/3", "2/3", 0.5], ["S", "2g", 0, 0, 0.3128]], "relaxed_in": "r²SCAN", "starting_structure": "a guess, made by putting other elements into a known structure and scaling its cell"}, "ground_state": {"method": "r²SCAN", "program": "dft", "energy_above_hull_meV_per_atom": 137, "band_gap_eV": 0.0, "magnetic_order": "none"}, "run_times": {"this_property": ["HSE06 single point with band energies (4 atoms, 256 k-points, bands at 5 k-points): 16 s on 16 vCPUs (AMD EPYC).", "HSE06 single point (4 atoms, 256 k-points): 11 s on 16 vCPUs (AMD EPYC).", "Together these used 7.2 vCPU-minutes."]}}